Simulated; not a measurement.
{"material": "amorphous NbTaO₅ on GaN", "family": "amorphous insulators on GaN and silicon carbide", "design": {"channel": "GaN", "host": "Nb", "guest": "Ta", "share": 0.5, "nitrogen": 0}, "what": "one periodic stack of amorphous NbTaO₅ and GaN(0001), with two interfaces", "formula": "Ga120Nb15Ta15H18N120O84", "method": "Quenched from the melt with the learned potential PET-MAD, and partly relaxed in r²SCAN with the channel's inner planes held. The barriers use this stack's line-up, HSE06 edges for the channel, and dielectric-dependent PBE0 edges for the vibrating glass. The channel is two mirrored halves, whose backs are capped with hydrogen and face each other across a gap.", "check_against_measurements": {"summary": "Barriers for holes were compared with 18 photoemission values from three groups, mostly of simple oxides on GaN. A change of insulator within one group's values was 0.63 eV off, against 1.03 eV for predicting no change, but among the metal oxides alone it was hardly better than predicting no change. Barriers for electrons failed the same check (1.6 eV off, no better than no change), and oxynitrides, the interface's own dipole and the other properties are unchecked.", "properties": {"barrier for holes": {"bar": "missed, with an error in a change of 0.63 eV, where 0.5 was allowed and predicting no change gives 1.03", "least_change_taken_as_resolved": "0.65 eV"}}, "failed": {"barrier for electrons": "an error in a change of 1.63 eV, against a bar of 0.50 and 1.60 for predicting no change"}}, "known_limit": "Against 12 measured cases on GaN and SiC, ten of this method's conduction edges were within about 0.8 eV, as often high as low. MgO's was about 3 eV too low, and that of an oxide of Al and Ti 1.5 eV too high. So a change in the barrier for electrons between insulators was no better than predicting none.", "caveats": ["By our own rule, a cell is partly crystallised if its cations' strongest Bragg peak is over half a perfect crystal's. Glassy ones have 0.15 to 0.4 of it, and some lie between.", "The hybrid's gaps of these glasses can miss those of real films by about 2 eV either way. Silica's is 9.9 eV against a measured 8.9 (Afanas'ev and Stesmans, 2000), and MgO's barriers on GaN are 2.3 eV for holes and 0.1 for electrons, against a measured 1.2 and 2.8 (Supardan and colleagues, 2019)."], "against_photoemission": "This very pair wasn't compared. In the check's Ta₂O₅ on GaN, the insulator's conduction edge over the channel's valence edge is 0.78 eV above one group's measured value, and the barrier for holes is 0.44 eV above one group's measured value. This design may miss by another amount.", "quench_ps": 13.8, "partly_crystallised": false, "strongest_bragg_peak_of_the_cations": 0.284, "barriers_ev": {"electrons": 0.808, "holes": 1.125}, "r2scan_gap_at_one_k_point_ev": 2.404, "largest_force_left_ev_angstrom": 0.109, "structure_from_learned_potential": {"lattice_angstrom": [[9.567, 5.524, 0.0], [-9.567, 5.524, 0.0], [0.0, 0.0, 48.931]], "sites_fractional": [["Ga", 0.9953, 0.5009, 0.5743], ["Ga", 0.1615, 0.832, 0.5723], ["Ga", 0.9976, 0.9971, 0.5739], ["Ga", 0.1636, 0.338, 0.572], ["Ga", 0.3306, 0.6692, 0.5733], ["Ga", 0.3303, 0.1688, 0.5723], ["Ga", 0.4979, 0.5011, 0.5716], ["Ga", 0.6669, 0.8377, 0.5724], ["Ga", 0.4977, 0.0065, 0.5756], ["Ga", 0.6654, 0.3366, 0.5737], ["Ga", 0.8322, 0.6684, 0.5724], ["Ga", 0.8311, 0.171, 0.5715], ["N", 0.1637, 0.6651, 0.5606], ["N", 0.3308, 0.0005, 0.5608], ["N", 0.1624, 0.1682, 0.5609], ["N", 0.3318, 0.503, 0.5596], ["N", 0.4984, 0.8399, 0.5611], ["N", 0.4979, 0.3346, 0.5601], ["N", 0.6659, 0.6695, 0.5598], ["N", 0.8336, 0.0036, 0.5607], ["N", 0.6616, 0.1682, 0.5602], ["N", 0.8311, 0.5013, 0.5598], ["N", 0.9971, 0.8333, 0.5588], ["N", 0.9966, 0.3364, 0.5592], ["Ga", 0.1659, 0.6658, 0.5206], ["Ga", 0.3336, 0.9997, 0.5206], ["Ga", 0.1657, 0.1665, 0.5206], ["Ga", 0.3331, 0.5007, 0.52], ["Ga", 0.4996, 0.8348, 0.5209], ["Ga", 0.5003, 0.3335, 0.5202], ["Ga", 0.6671, 0.6672, 0.5201], ["Ga", 0.8339, 0.0004, 0.5204], ["Ga", 0.6652, 0.1666, 0.5205], ["Ga", 0.8334, 0.5, 0.5204], ["Ga", 0.9995, 0.8332, 0.5198], ["Ga", 0.9995, 0.3343, 0.52], ["N", 0.0, 0.5, 0.5072], ["N", 0.1667, 0.8333, 0.5072], ["N", 0.0, 0.0, 0.5072], ["N", 0.1667, 0.3333, 0.5072], ["N", 0.3333, 0.6667, 0.5072], ["N", 0.3333, 0.1667, 0.5072], ["N", 0.5, 0.5, 0.5072], ["N", 0.6667, 0.8333, 0.5072], ["N", 0.5, 0.0, 0.5072], ["N", 0.6667, 0.3333, 0.5072], ["N", 0.8333, 0.6667, 0.5072], ["N", 0.8333, 0.1667, 0.5072], ["Ga", 0.0, 0.5, 0.4673], ["Ga", 0.1667, 0.8333, 0.4673], ["Ga", 0.0, 0.0, 0.4673], ["Ga", 0.1667, 0.3333, 0.4673], ["Ga", 0.3333, 0.6667, 0.4673], ["Ga", 0.3333, 0.1667, 0.4673], ["Ga", 0.5, 0.5, 0.4673], ["Ga", 0.6667, 0.8333, 0.4673], ["Ga", 0.5, 0.0, 0.4673], ["Ga", 0.6667, 0.3333, 0.4673], ["Ga", 0.8333, 0.6667, 0.4673], ["Ga", 0.8333, 0.1667, 0.4673], ["N", 0.1667, 0.6667, 0.4542], ["N", 0.3333, 1.0, 0.4542], ["N", 0.1667, 0.1667, 0.4542], ["N", 0.3333, 0.5, 0.4542], ["N", 0.5, 0.8333, 0.4542], ["N", 0.5, 0.3333, 0.4542], ["N", 0.6667, 0.6667, 0.4542], ["N", 0.8333, 1.0, 0.4542], ["N", 0.6667, 0.1667, 0.4542], ["N", 0.8333, 0.5, 0.4542], ["N", 0.0, 0.8333, 0.4542], ["N", 1.0, 0.3333, 0.4542], ["Ga", 0.1667, 0.6667, 0.4142], ["Ga", 0.3333, 1.0, 0.4142], ["Ga", 0.1667, 0.1667, 0.4142], ["Ga", 0.3333, 0.5, 0.4142], ["Ga", 0.5, 0.8333, 0.4142], ["Ga", 0.5, 0.3333, 0.4142], ["Ga", 0.6667, 0.6667, 0.4142], ["Ga", 0.8333, 1.0, 0.4142], ["Ga", 0.6667, 0.1667, 0.4142], ["Ga", 0.8333, 0.5, 0.4142], ["Ga", 0.0, 0.8333, 0.4142], ["Ga", 1.0, 0.3333, 0.4142], ["N", 0.0, 0.5, 0.4011], ["N", 0.1667, 0.8333, 0.4011], ["N", 0.0, 0.0, 0.4011], ["N", 0.1667, 0.3333, 0.4011], ["N", 0.3333, 0.6667, 0.4011], ["N", 0.3333, 0.1667, 0.4011], ["N", 0.5, 0.5, 0.4011], ["N", 0.6667, 0.8333, 0.4011], ["N", 0.5, 0.0, 0.4011], ["N", 0.6667, 0.3333, 0.4011], ["N", 0.8333, 0.6667, 0.4011], ["N", 0.8333, 0.1667, 0.4011], ["Ga", 0.0, 0.5, 0.3611], ["Ga", 0.1667, 0.8333, 0.3611], ["Ga", 0.0, 0.0, 0.3611], ["Ga", 0.1667, 0.3333, 0.3611], ["Ga", 0.3333, 0.6667, 0.3611], ["Ga", 0.3333, 0.1667, 0.3611], ["Ga", 0.5, 0.5, 0.3611], ["Ga", 0.6667, 0.8333, 0.3611], ["Ga", 0.5, 0.0, 0.3611], ["Ga", 0.6667, 0.3333, 0.3611], ["Ga", 0.8333, 0.6667, 0.3611], ["Ga", 0.8333, 0.1667, 0.3611], ["N", 0.1667, 0.6667, 0.348], ["N", 0.3333, 1.0, 0.348], ["N", 0.1667, 0.1667, 0.348], ["N", 0.3333, 0.5, 0.348], ["N", 0.5, 0.8333, 0.348], ["N", 0.5, 0.3333, 0.348], ["N", 0.6667, 0.6667, 0.348], ["N", 0.8333, 1.0, 0.348], ["N", 0.6667, 0.1667, 0.348], ["N", 0.8333, 0.5, 0.348], ["N", 0.0, 0.8333, 0.348], ["N", 1.0, 0.3333, 0.348], ["H", 0.3333, 1.0, 0.3272], ["H", 0.1667, 0.1667, 0.3272], ["H", 0.3333, 0.5, 0.3272], ["H", 0.5, 0.8333, 0.3272], ["H", 0.6667, 0.6667, 0.3272], ["H", 0.6667, 0.1667, 0.3272], ["H", 0.8333, 0.5, 0.3272], ["H", 0.0, 0.8333, 0.3272], ["H", 1.0, 0.3333, 0.3272], ["Ga", 0.9958, 0.4995, 0.0009], ["Ga", 0.1619, 0.8304, 0.0006], ["Ga", 0.998, 0.0029, 0.0005], ["Ga", 0.1639, 0.3339, 0.0002], ["Ga", 0.3308, 0.6669, 0.0], ["Ga", 0.3356, 0.171, 1.0], ["Ga", 0.4983, 0.5006, 0.9992], ["Ga", 0.6638, 0.8372, 0.9999], ["Ga", 0.4975, 0.001, 0.0001], ["Ga", 0.6653, 0.3351, 0.0005], ["Ga", 0.8302, 0.6673, 0.0009], ["Ga", 0.8314, 0.1685, 0.0006], ["N", 0.1647, 0.6647, 0.0134], ["N", 0.3293, 0.9997, 0.0124], ["N", 0.1681, 0.1684, 0.0128], ["N", 0.3313, 0.4998, 0.0129], ["N", 0.4956, 0.8341, 0.0132], ["N", 0.5002, 0.3371, 0.0133], ["N", 0.6632, 0.6694, 0.0123], ["N", 0.8311, 0.0017, 0.0135], ["N", 0.6639, 0.1664, 0.0135], ["N", 0.8302, 0.5011, 0.0141], ["N", 0.9975, 0.8364, 0.0132], ["N", 0.9978, 0.3339, 0.0135], ["Ga", 0.1667, 0.6661, 0.0531], ["Ga", 0.333, 1.0, 0.0527], ["Ga", 0.1672, 0.167, 0.0528], ["Ga", 0.3333, 0.4999, 0.0527], ["Ga", 0.4995, 0.8335, 0.0529], ["Ga", 0.5004, 0.3343, 0.053], ["Ga", 0.666, 0.667, 0.0526], ["Ga", 0.833, 0.0002, 0.0531], ["Ga", 0.6665, 0.1666, 0.0531], ["Ga", 0.8329, 0.4999, 0.0534], ["Ga", 0.9997, 0.8339, 0.053], ["Ga", 0.9998, 0.3334, 0.0532], ["N", 0.0, 0.5, 0.0662], ["N", 0.1667, 0.8333, 0.0662], ["N", 0.0, 0.0, 0.0662], ["N", 0.1667, 0.3333, 0.0662], ["N", 0.3333, 0.6667, 0.0662], ["N", 0.3333, 0.1667, 0.0662], ["N", 0.5, 0.5, 0.0662], ["N", 0.6667, 0.8333, 0.0662], ["N", 0.5, 0.0, 0.0662], ["N", 0.6667, 0.3333, 0.0662], ["N", 0.8333, 0.6667, 0.0662], ["N", 0.8333, 0.1667, 0.0662], ["Ga", 0.0, 0.5, 0.1062], ["Ga", 0.1667, 0.8333, 0.1062], ["Ga", 0.0, 0.0, 0.1062], ["Ga", 0.1667, 0.3333, 0.1062], ["Ga", 0.3333, 0.6667, 0.1062], ["Ga", 0.3333, 0.1667, 0.1062], ["Ga", 0.5, 0.5, 0.1062], ["Ga", 0.6667, 0.8333, 0.1062], ["Ga", 0.5, 0.0, 0.1062], ["Ga", 0.6667, 0.3333, 0.1062], ["Ga", 0.8333, 0.6667, 0.1062], ["Ga", 0.8333, 0.1667, 0.1062], ["N", 0.1667, 0.6667, 0.1192], ["N", 0.3333, 1.0, 0.1192], ["N", 0.1667, 0.1667, 0.1192], ["N", 0.3333, 0.5, 0.1192], ["N", 0.5, 0.8333, 0.1192], ["N", 0.5, 0.3333, 0.1192], ["N", 0.6667, 0.6667, 0.1192], ["N", 0.8333, 1.0, 0.1192], ["N", 0.6667, 0.1667, 0.1192], ["N", 0.8333, 0.5, 0.1192], ["N", 0.0, 0.8333, 0.1192], ["N", 1.0, 0.3333, 0.1192], ["Ga", 0.1667, 0.6667, 0.1592], ["Ga", 0.3333, 1.0, 0.1592], ["Ga", 0.1667, 0.1667, 0.1592], ["Ga", 0.3333, 0.5, 0.1592], ["Ga", 0.5, 0.8333, 0.1592], ["Ga", 0.5, 0.3333, 0.1592], ["Ga", 0.6667, 0.6667, 0.1592], ["Ga", 0.8333, 1.0, 0.1592], ["Ga", 0.6667, 0.1667, 0.1592], ["Ga", 0.8333, 0.5, 0.1592], ["Ga", 0.0, 0.8333, 0.1592], ["Ga", 1.0, 0.3333, 0.1592], ["N", 0.0, 0.5, 0.1723], ["N", 0.1667, 0.8333, 0.1723], ["N", 0.0, 0.0, 0.1723], ["N", 0.1667, 0.3333, 0.1723], ["N", 0.3333, 0.6667, 0.1723], ["N", 0.3333, 0.1667, 0.1723], ["N", 0.5, 0.5, 0.1723], ["N", 0.6667, 0.8333, 0.1723], ["N", 0.5, 0.0, 0.1723], ["N", 0.6667, 0.3333, 0.1723], ["N", 0.8333, 0.6667, 0.1723], ["N", 0.8333, 0.1667, 0.1723], ["Ga", 0.0, 0.5, 0.2123], ["Ga", 0.1667, 0.8333, 0.2123], ["Ga", 0.0, 0.0, 0.2123], ["Ga", 0.1667, 0.3333, 0.2123], ["Ga", 0.3333, 0.6667, 0.2123], ["Ga", 0.3333, 0.1667, 0.2123], ["Ga", 0.5, 0.5, 0.2123], ["Ga", 0.6667, 0.8333, 0.2123], ["Ga", 0.5, 0.0, 0.2123], ["Ga", 0.6667, 0.3333, 0.2123], ["Ga", 0.8333, 0.6667, 0.2123], ["Ga", 0.8333, 0.1667, 0.2123], ["N", 0.1667, 0.6667, 0.2254], ["N", 0.3333, 1.0, 0.2254], ["N", 0.1667, 0.1667, 0.2254], ["N", 0.3333, 0.5, 0.2254], ["N", 0.5, 0.8333, 0.2254], ["N", 0.5, 0.3333, 0.2254], ["N", 0.6667, 0.6667, 0.2254], ["N", 0.8333, 1.0, 0.2254], ["N", 0.6667, 0.1667, 0.2254], ["N", 0.8333, 0.5, 0.2254], ["N", 0.0, 0.8333, 0.2254], ["N", 1.0, 0.3333, 0.2254], ["H", 0.3333, 1.0, 0.2462], ["H", 0.1667, 0.1667, 0.2462], ["H", 0.3333, 0.5, 0.2462], ["H", 0.5, 0.8333, 0.2462], ["H", 0.6667, 0.6667, 0.2462], ["H", 0.6667, 0.1667, 0.2462], ["H", 0.8333, 0.5, 0.2462], ["H", 0.0, 0.8333, 0.2462], ["H", 1.0, 0.3333, 0.2462], ["O", 0.1992, 0.9541, 0.6531], ["O", 0.3566, 0.3445, 0.7915], ["Ta", 0.3404, 0.2637, 0.7545], ["O", 0.2317, 0.9755, 0.8724], ["Ta", 0.8148, 0.345, 0.9387], ["O", 0.653, 0.8247, 0.6103], ["O", 0.61, 0.2421, 0.8487], ["Nb", 0.6682, 0.6183, 0.756], ["O", 0.6358, 0.6517, 0.7151], ["O", 0.5049, 0.4264, 0.7471], ["O", 0.9669, 0.9444, 0.8744], ["O", 0.6582, 0.52, 0.656], ["O", 0.3401, 0.661, 0.9621], ["O", 0.1323, 0.444, 0.6649], ["Ta", 0.6875, 0.1298, 0.8389], ["O", 0.4858, 0.7572, 0.7972], ["O", 0.7989, 0.9576, 0.814], ["O", 0.9868, 0.9493, 0.6099], ["O", 0.8154, 0.6054, 0.7565], ["Nb", 0.7928, 0.504, 0.6366], ["Nb", 0.6872, 0.144, 0.6382], ["O", 0.2507, 0.4531, 0.9141], ["O", 0.2525, 0.0961, 0.7792], ["O", 0.8336, 0.0428, 0.9199], ["Ta", 0.6599, 0.9087, 0.7871], ["O", 0.5271, 0.9188, 0.9125], ["Nb", 0.671, 0.0027, 0.9374], ["O", 0.9747, 0.3333, 0.918], ["O", 0.7191, 0.8105, 0.7641], ["Ta", 0.5084, 0.2115, 0.6976], ["O", 0.1075, 0.6307, 0.9158], ["O", 0.6663, 0.3213, 0.9632], ["O", 0.0496, 1.0, 0.8206], ["O", 0.6039, 0.0341, 0.8078], ["Ta", 0.1243, 0.5002, 0.8968], ["O", 0.9925, 0.0374, 0.9635], ["Ta", 0.064, 0.3747, 0.8271], ["O", 0.8611, 0.2639, 0.8242], ["O", 0.0441, 0.4492, 0.8609], ["Ta", 0.9211, 0.0246, 0.846], ["O", 0.3302, 0.1668, 0.6099], ["O", 0.1318, 0.4591, 0.7268], ["O", 0.0967, 0.2585, 0.7953], ["Ta", 0.0984, 0.3793, 0.7642], ["O", 0.0656, 0.2134, 0.8461], ["Nb", 0.0154, 0.1759, 0.9396], ["O", 0.6433, 0.1685, 0.7128], ["Ta", 0.1171, 0.9722, 0.9008], ["O", 0.9238, 0.8997, 0.6629], ["O", 0.1255, 0.7831, 0.9645], ["O", 0.7246, 0.0301, 0.6581], ["Nb", 0.0142, 0.8302, 0.6335], ["O", 0.5853, 0.578, 0.7932], ["O", 0.4594, 0.2027, 0.8989], ["O", 0.9731, 0.483, 0.6122], ["O", 0.2901, 0.6518, 0.8772], ["O", 0.7804, 0.0606, 0.8618], ["O", 0.1372, 0.8156, 0.6091], ["Nb", 0.4265, 0.1218, 0.8648], ["O", 0.4876, 0.9837, 0.8616], ["O", 0.1863, 0.274, 0.7429], ["Ta", 0.9141, 0.0504, 0.676], ["O", 0.9892, 0.8033, 0.9159], ["O", 0.8139, 0.3317, 0.6521], ["O", 0.5013, 0.018, 0.9618], ["O", 0.3515, 0.431, 0.696], ["O", 0.9305, 0.2463, 0.6992], ["Nb", 0.3991, 0.5716, 0.9383], ["Nb", 0.2097, 0.1629, 0.8104], ["O", 0.9784, 0.18, 0.6462], ["O", 0.9608, 0.4879, 0.9637], ["O", 0.3028, 0.5272, 0.7687], ["O", 0.9114, 0.2559, 0.7531], ["O", 0.0625, 0.469, 0.7938], ["O", 0.3907, 0.2252, 0.6676], ["O", 0.273, 0.9912, 0.9254], ["Nb", 0.4075, 0.5567, 0.7995], ["O", 0.5082, 0.0473, 0.6145], ["Nb", 0.1408, 0.354, 0.6979], ["O", 0.8207, 0.1909, 0.6091], ["Nb", 0.3651, 0.0949, 0.6405], ["O", 0.3519, 0.6796, 0.6113], ["O", 0.797, 0.9872, 0.709], ["Ta", 0.5023, 0.6723, 0.626], ["O", 0.952, 0.6545, 0.6539], ["O", 0.8385, 0.6617, 0.9636], ["O", 0.6083, 0.3987, 0.7002], ["O", 0.3393, 0.1847, 0.8379], ["Nb", 0.9782, 0.6679, 0.9419], ["Nb", 0.4733, 0.7962, 0.8798], ["O", 0.8401, 0.6596, 0.6103], ["O", 0.5085, 0.6845, 0.9107], ["Ta", 0.0168, 0.3573, 0.6334], ["O", 0.4852, 0.5038, 0.9613], ["O", 0.493, 0.5202, 0.6091], ["O", 0.5273, 0.111, 0.664], ["O", 0.2735, 0.4825, 0.8282], ["O", 0.3787, 0.1587, 0.7261], ["O", 0.5753, 0.7747, 0.8557], ["O", 0.6693, 0.0176, 0.7561], ["O", 0.1243, 0.1387, 0.9139], ["O", 0.1414, 0.3216, 0.9627], ["O", 0.0974, 0.1615, 0.6913], ["Ta", 0.7812, 0.1317, 0.7264], ["Ta", 0.4501, 0.1247, 0.9375], ["O", 0.6585, 0.1772, 0.9231], ["O", 0.654, 0.8709, 0.9633], ["O", 0.8338, 0.1799, 0.9621], ["O", 0.3768, 0.1928, 0.9628], ["O", 0.6717, 0.3567, 0.6111], ["Nb", 0.5426, 0.5331, 0.6879], ["O", 0.8339, 0.4939, 0.9193], ["O", 0.1447, 0.3668, 0.6084], ["O", 0.5156, 0.6594, 0.664]]}, "structure_after_r2scan": {"lattice_angstrom": [[9.567, 5.524, 0.0], [-9.567, 5.524, 0.0], [0.0, 0.0, 48.931]], "sites_fractional": [["Ga", 0.9983, 0.4979, 0.5744], ["Ga", 0.1654, 0.8304, 0.5721], ["Ga", 0.0003, 0.9938, 0.5742], ["Ga", 0.1667, 0.335, 0.5717], ["Ga", 0.3338, 0.6667, 0.5741], ["Ga", 0.3333, 0.1665, 0.5727], ["Ga", 0.501, 0.499, 0.5717], ["Ga", 0.6692, 0.8345, 0.5728], ["Ga", 0.5017, 0.0047, 0.5754], ["Ga", 0.6685, 0.3352, 0.5733], ["Ga", 0.8354, 0.6659, 0.5728], ["Ga", 0.8338, 0.1681, 0.5717], ["N", 0.167, 0.6625, 0.5608], ["N", 0.3347, 0.9993, 0.5607], ["N", 0.1651, 0.1653, 0.561], ["N", 0.3347, 0.5013, 0.5598], ["N", 0.5009, 0.8372, 0.5614], ["N", 0.5003, 0.3325, 0.5601], ["N", 0.6691, 0.6674, 0.56], ["N", 0.8361, 0.0005, 0.5608], ["N", 0.6654, 0.167, 0.5602], ["N", 0.835, 0.4999, 0.5598], ["N", 0.9999, 0.8305, 0.5589], ["N", 0.9994, 0.3339, 0.5594], ["Ga", 0.1664, 0.6654, 0.5207], ["Ga", 0.3341, 0.9997, 0.5206], ["Ga", 0.1661, 0.166, 0.5206], ["Ga", 0.3335, 0.5007, 0.5202], ["Ga", 0.4998, 0.8344, 0.521], ["Ga", 0.5004, 0.3332, 0.5202], ["Ga", 0.6677, 0.667, 0.5202], ["Ga", 0.8342, 1.0, 0.5206], ["Ga", 0.6658, 0.1665, 0.5205], ["Ga", 0.834, 0.5002, 0.5204], ["Ga", 0.9997, 0.8328, 0.5199], ["Ga", 0.9998, 0.3341, 0.52], ["N", 0.0, 0.5, 0.5072], ["N", 0.1667, 0.8333, 0.5072], ["N", 0.0, 0.0, 0.5072], ["N", 0.1667, 0.3333, 0.5072], ["N", 0.3333, 0.6667, 0.5072], ["N", 0.3333, 0.1667, 0.5072], ["N", 0.5, 0.5, 0.5072], ["N", 0.6667, 0.8333, 0.5072], ["N", 0.5, 0.0, 0.5072], ["N", 0.6667, 0.3333, 0.5072], ["N", 0.8333, 0.6667, 0.5072], ["N", 0.8333, 0.1667, 0.5072], ["Ga", 0.0, 0.5, 0.4673], ["Ga", 0.1667, 0.8333, 0.4673], ["Ga", 0.0, 0.0, 0.4673], ["Ga", 0.1667, 0.3333, 0.4673], ["Ga", 0.3333, 0.6667, 0.4673], ["Ga", 0.3333, 0.1667, 0.4673], ["Ga", 0.5, 0.5, 0.4673], ["Ga", 0.6667, 0.8333, 0.4673], ["Ga", 0.5, 0.0, 0.4673], ["Ga", 0.6667, 0.3333, 0.4673], ["Ga", 0.8333, 0.6667, 0.4673], ["Ga", 0.8333, 0.1667, 0.4673], ["N", 0.1667, 0.6667, 0.4542], ["N", 0.3333, 1.0, 0.4542], ["N", 0.1667, 0.1667, 0.4542], ["N", 0.3333, 0.5, 0.4542], ["N", 0.5, 0.8333, 0.4542], ["N", 0.5, 0.3333, 0.4542], ["N", 0.6667, 0.6667, 0.4542], ["N", 0.8333, 1.0, 0.4542], ["N", 0.6667, 0.1667, 0.4542], ["N", 0.8333, 0.5, 0.4542], ["N", 0.0, 0.8333, 0.4542], ["N", 1.0, 0.3333, 0.4542], ["Ga", 0.1667, 0.6667, 0.4142], ["Ga", 0.3333, 1.0, 0.4142], ["Ga", 0.1667, 0.1667, 0.4142], ["Ga", 0.3333, 0.5, 0.4142], ["Ga", 0.5, 0.8333, 0.4142], ["Ga", 0.5, 0.3333, 0.4142], ["Ga", 0.6667, 0.6667, 0.4142], ["Ga", 0.8333, 1.0, 0.4142], ["Ga", 0.6667, 0.1667, 0.4142], ["Ga", 0.8333, 0.5, 0.4142], ["Ga", 0.0, 0.8333, 0.4142], ["Ga", 1.0, 0.3333, 0.4142], ["N", 0.0, 0.5, 0.4011], ["N", 0.1667, 0.8333, 0.4011], ["N", 0.0, 0.0, 0.4011], ["N", 0.1667, 0.3333, 0.4011], ["N", 0.3333, 0.6667, 0.4011], ["N", 0.3333, 0.1667, 0.4011], ["N", 0.5, 0.5, 0.4011], ["N", 0.6667, 0.8333, 0.4011], ["N", 0.5, 0.0, 0.4011], ["N", 0.6667, 0.3333, 0.4011], ["N", 0.8333, 0.6667, 0.4011], ["N", 0.8333, 0.1667, 0.4011], ["Ga", 0.0, 0.5, 0.3611], ["Ga", 0.1667, 0.8333, 0.3611], ["Ga", 0.0, 0.0, 0.3611], ["Ga", 0.1667, 0.3333, 0.3611], ["Ga", 0.3333, 0.6667, 0.3611], ["Ga", 0.3333, 0.1667, 0.3611], ["Ga", 0.5, 0.5, 0.3611], ["Ga", 0.6667, 0.8333, 0.3611], ["Ga", 0.5, 0.0, 0.3611], ["Ga", 0.6667, 0.3333, 0.3611], ["Ga", 0.8333, 0.6667, 0.3611], ["Ga", 0.8333, 0.1667, 0.3611], ["N", 0.1667, 0.6667, 0.348], ["N", 0.3333, 1.0, 0.348], ["N", 0.1667, 0.1667, 0.348], ["N", 0.3333, 0.5, 0.348], ["N", 0.5, 0.8333, 0.348], ["N", 0.5, 0.3333, 0.348], ["N", 0.6667, 0.6667, 0.348], ["N", 0.8333, 1.0, 0.348], ["N", 0.6667, 0.1667, 0.348], ["N", 0.8333, 0.5, 0.348], ["N", 0.0, 0.8333, 0.348], ["N", 1.0, 0.3333, 0.348], ["H", 0.3333, 1.0, 0.3272], ["H", 0.1667, 0.1667, 0.3272], ["H", 0.3333, 0.5, 0.3272], ["H", 0.5, 0.8333, 0.3272], ["H", 0.6667, 0.6667, 0.3272], ["H", 0.6667, 0.1667, 0.3272], ["H", 0.8333, 0.5, 0.3272], ["H", 0.0, 0.8333, 0.3272], ["H", 1.0, 0.3333, 0.3272], ["Ga", 0.9967, 0.4977, 0.0013], ["Ga", 0.163, 0.8288, 0.0004], ["Ga", 0.0016, 0.0066, 0.0], ["Ga", 0.1681, 0.3351, 0.9999], ["Ga", 0.3314, 0.6652, 0.0007], ["Ga", 0.3371, 0.1698, 0.0002], ["Ga", 0.4991, 0.4993, 1.0], ["Ga", 0.6664, 0.8359, 0.0005], ["Ga", 0.4993, 0.999, 1.0], ["Ga", 0.6649, 0.3327, 0.9997], ["Ga", 0.8319, 0.6666, 0.0005], ["Ga", 0.8333, 0.1677, 0.0006], ["N", 0.1648, 0.6633, 0.0137], ["N", 0.3311, 0.9979, 0.0123], ["N", 0.1713, 0.1701, 0.013], ["N", 0.3335, 0.4998, 0.0136], ["N", 0.4976, 0.8329, 0.0131], ["N", 0.5021, 0.3359, 0.0135], ["N", 0.6653, 0.6681, 0.0125], ["N", 0.834, 0.0019, 0.0135], ["N", 0.6653, 0.1657, 0.0133], ["N", 0.8302, 0.499, 0.0138], ["N", 0.9991, 0.8376, 0.0126], ["N", 0.0009, 0.3329, 0.0133], ["Ga", 0.1666, 0.666, 0.0533], ["Ga", 0.3332, 0.9997, 0.0527], ["Ga", 0.1676, 0.1675, 0.0529], ["Ga", 0.3333, 0.4997, 0.0531], ["Ga", 0.4996, 0.8334, 0.053], ["Ga", 0.5008, 0.3341, 0.053], ["Ga", 0.6663, 0.6667, 0.0527], ["Ga", 0.8336, 0.0004, 0.0531], ["Ga", 0.6665, 0.1667, 0.0529], ["Ga", 0.8324, 0.4995, 0.0532], ["Ga", 0.9998, 0.8342, 0.0527], ["Ga", 0.0004, 0.3332, 0.0531], ["N", 0.0, 0.5, 0.0662], ["N", 0.1667, 0.8333, 0.0662], ["N", 0.0, 0.0, 0.0662], ["N", 0.1667, 0.3333, 0.0662], ["N", 0.3333, 0.6667, 0.0662], ["N", 0.3333, 0.1667, 0.0662], ["N", 0.5, 0.5, 0.0662], ["N", 0.6667, 0.8333, 0.0662], ["N", 0.5, 0.0, 0.0662], ["N", 0.6667, 0.3333, 0.0662], ["N", 0.8333, 0.6667, 0.0662], ["N", 0.8333, 0.1667, 0.0662], ["Ga", 0.0, 0.5, 0.1062], ["Ga", 0.1667, 0.8333, 0.1062], ["Ga", 0.0, 0.0, 0.1062], ["Ga", 0.1667, 0.3333, 0.1062], ["Ga", 0.3333, 0.6667, 0.1062], ["Ga", 0.3333, 0.1667, 0.1062], ["Ga", 0.5, 0.5, 0.1062], ["Ga", 0.6667, 0.8333, 0.1062], ["Ga", 0.5, 0.0, 0.1062], ["Ga", 0.6667, 0.3333, 0.1062], ["Ga", 0.8333, 0.6667, 0.1062], ["Ga", 0.8333, 0.1667, 0.1062], ["N", 0.1667, 0.6667, 0.1192], ["N", 0.3333, 1.0, 0.1192], ["N", 0.1667, 0.1667, 0.1192], ["N", 0.3333, 0.5, 0.1192], ["N", 0.5, 0.8333, 0.1192], ["N", 0.5, 0.3333, 0.1192], ["N", 0.6667, 0.6667, 0.1192], ["N", 0.8333, 1.0, 0.1192], ["N", 0.6667, 0.1667, 0.1192], ["N", 0.8333, 0.5, 0.1192], ["N", 0.0, 0.8333, 0.1192], ["N", 1.0, 0.3333, 0.1192], ["Ga", 0.1667, 0.6667, 0.1592], ["Ga", 0.3333, 1.0, 0.1592], ["Ga", 0.1667, 0.1667, 0.1592], ["Ga", 0.3333, 0.5, 0.1592], ["Ga", 0.5, 0.8333, 0.1592], ["Ga", 0.5, 0.3333, 0.1592], ["Ga", 0.6667, 0.6667, 0.1592], ["Ga", 0.8333, 1.0, 0.1592], ["Ga", 0.6667, 0.1667, 0.1592], ["Ga", 0.8333, 0.5, 0.1592], ["Ga", 0.0, 0.8333, 0.1592], ["Ga", 1.0, 0.3333, 0.1592], ["N", 0.0, 0.5, 0.1723], ["N", 0.1667, 0.8333, 0.1723], ["N", 0.0, 0.0, 0.1723], ["N", 0.1667, 0.3333, 0.1723], ["N", 0.3333, 0.6667, 0.1723], ["N", 0.3333, 0.1667, 0.1723], ["N", 0.5, 0.5, 0.1723], ["N", 0.6667, 0.8333, 0.1723], ["N", 0.5, 0.0, 0.1723], ["N", 0.6667, 0.3333, 0.1723], ["N", 0.8333, 0.6667, 0.1723], ["N", 0.8333, 0.1667, 0.1723], ["Ga", 0.0, 0.5, 0.2123], ["Ga", 0.1667, 0.8333, 0.2123], ["Ga", 0.0, 0.0, 0.2123], ["Ga", 0.1667, 0.3333, 0.2123], ["Ga", 0.3333, 0.6667, 0.2123], ["Ga", 0.3333, 0.1667, 0.2123], ["Ga", 0.5, 0.5, 0.2123], ["Ga", 0.6667, 0.8333, 0.2123], ["Ga", 0.5, 0.0, 0.2123], ["Ga", 0.6667, 0.3333, 0.2123], ["Ga", 0.8333, 0.6667, 0.2123], ["Ga", 0.8333, 0.1667, 0.2123], ["N", 0.1667, 0.6667, 0.2254], ["N", 0.3333, 1.0, 0.2254], ["N", 0.1667, 0.1667, 0.2254], ["N", 0.3333, 0.5, 0.2254], ["N", 0.5, 0.8333, 0.2254], ["N", 0.5, 0.3333, 0.2254], ["N", 0.6667, 0.6667, 0.2254], ["N", 0.8333, 1.0, 0.2254], ["N", 0.6667, 0.1667, 0.2254], ["N", 0.8333, 0.5, 0.2254], ["N", 0.0, 0.8333, 0.2254], ["N", 1.0, 0.3333, 0.2254], ["H", 0.3333, 1.0, 0.2462], ["H", 0.1667, 0.1667, 0.2462], ["H", 0.3333, 0.5, 0.2462], ["H", 0.5, 0.8333, 0.2462], ["H", 0.6667, 0.6667, 0.2462], ["H", 0.6667, 0.1667, 0.2462], ["H", 0.8333, 0.5, 0.2462], ["H", 0.0, 0.8333, 0.2462], ["H", 1.0, 0.3333, 0.2462], ["O", 0.2089, 0.9481, 0.653], ["O", 0.3614, 0.3168, 0.7922], ["Ta", 0.348, 0.2337, 0.755], ["O", 0.2447, 0.9543, 0.8741], ["Ta", 0.8177, 0.3369, 0.9386], ["O", 0.6579, 0.819, 0.6107], ["O", 0.6211, 0.2155, 0.8487], ["Nb", 0.6756, 0.5877, 0.7578], ["O", 0.6409, 0.6249, 0.7168], ["O", 0.5135, 0.3966, 0.7486], ["O", 0.9843, 0.9367, 0.8759], ["O", 0.6717, 0.5057, 0.6572], ["O", 0.3311, 0.6477, 0.963], ["O", 0.1381, 0.4313, 0.665], ["Ta", 0.6906, 0.0967, 0.8388], ["O", 0.4972, 0.7275, 0.7985], ["O", 0.8038, 0.9329, 0.8152], ["O", 0.9967, 0.9446, 0.6099], ["O", 0.8215, 0.5732, 0.7588], ["Nb", 0.8045, 0.4948, 0.6365], ["Nb", 0.6946, 0.1279, 0.6391], ["O", 0.2246, 0.4145, 0.912], ["O", 0.2599, 0.0682, 0.7799], ["O", 0.8611, 0.0469, 0.9209], ["Ta", 0.6688, 0.8815, 0.7878], ["O", 0.5671, 0.9028, 0.9111], ["Nb", 0.6932, 0.0013, 0.9378], ["O", 0.9675, 0.3211, 0.9179], ["O", 0.7276, 0.7803, 0.7657], ["Ta", 0.5184, 0.1923, 0.6979], ["O", 0.1043, 0.613, 0.9164], ["O", 0.6559, 0.3045, 0.9621], ["O", 0.0562, 0.979, 0.8216], ["O", 0.6021, 0.001, 0.808], ["Ta", 0.122, 0.489, 0.8948], ["O", 0.018, 0.065, 0.9638], ["Ta", 0.0668, 0.3501, 0.8269], ["O", 0.8653, 0.2294, 0.8236], ["O", 0.0374, 0.4275, 0.8595], ["Ta", 0.9317, 0.0071, 0.8474], ["O", 0.3373, 0.1599, 0.6101], ["O", 0.1423, 0.4367, 0.7273], ["O", 0.1017, 0.2314, 0.7959], ["Ta", 0.1093, 0.3537, 0.7644], ["O", 0.0721, 0.1953, 0.8479], ["Nb", 0.0417, 0.1906, 0.9366], ["O", 0.6521, 0.1478, 0.7134], ["Ta", 0.1374, 0.9652, 0.9024], ["O", 0.9362, 0.8901, 0.6627], ["O", 0.1269, 0.7741, 0.9647], ["O", 0.7315, 0.0128, 0.6586], ["Nb", 0.024, 0.8232, 0.633], ["O", 0.5919, 0.5459, 0.7948], ["O", 0.4683, 0.1879, 0.899], ["O", 0.9784, 0.473, 0.6123], ["O", 0.2834, 0.6373, 0.8765], ["O", 0.784, 0.0325, 0.863], ["O", 0.1518, 0.8135, 0.609], ["Nb", 0.4378, 0.1018, 0.8655], ["O", 0.494, 0.959, 0.8626], ["O", 0.1978, 0.2503, 0.7436], ["Ta", 0.9245, 0.0385, 0.6764], ["O", 0.0013, 0.7987, 0.9167], ["O", 0.8187, 0.3174, 0.6522], ["O", 0.5077, 0.0077, 0.9615], ["O", 0.358, 0.4144, 0.6958], ["O", 0.9379, 0.2268, 0.6994], ["Nb", 0.3631, 0.5309, 0.9414], ["Nb", 0.2178, 0.1369, 0.8107], ["O", 0.9839, 0.1694, 0.6464], ["O", 0.9575, 0.4781, 0.9641], ["O", 0.3127, 0.5034, 0.7699], ["O", 0.9228, 0.231, 0.7533], ["O", 0.0687, 0.443, 0.7934], ["O", 0.409, 0.2172, 0.6675], ["O", 0.286, 0.9859, 0.9273], ["Nb", 0.4144, 0.5275, 0.8008], ["O", 0.5177, 0.0415, 0.6143], ["Nb", 0.1513, 0.3389, 0.6972], ["O", 0.8273, 0.1801, 0.6093], ["Nb", 0.3749, 0.0856, 0.64], ["O", 0.3575, 0.6694, 0.6121], ["O", 0.8073, 0.9672, 0.709], ["Ta", 0.5101, 0.6651, 0.6268], ["O", 0.965, 0.6474, 0.653], ["O", 0.8398, 0.6555, 0.9634], ["O", 0.6163, 0.379, 0.7014], ["O", 0.3482, 0.1601, 0.8386], ["Nb", 0.9799, 0.6584, 0.942], ["Nb", 0.4744, 0.7685, 0.8815], ["O", 0.8499, 0.6561, 0.6107], ["O", 0.4683, 0.643, 0.913], ["Ta", 0.0225, 0.3457, 0.6334], ["O", 0.4786, 0.4922, 0.9623], ["O", 0.5035, 0.5163, 0.6093], ["O", 0.5335, 0.091, 0.6641], ["O", 0.2762, 0.4559, 0.8289], ["O", 0.3849, 0.1333, 0.7257], ["O", 0.5716, 0.7359, 0.8583], ["O", 0.6835, 0.9924, 0.7565], ["O", 0.1451, 0.1365, 0.9139], ["O", 0.1729, 0.3459, 0.9617], ["O", 0.1101, 0.1482, 0.691], ["Ta", 0.7899, 0.1101, 0.7268], ["Ta", 0.4659, 0.1262, 0.9393], ["O", 0.6648, 0.165, 0.9229], ["O", 0.6719, 0.8707, 0.9638], ["O", 0.8376, 0.1804, 0.9626], ["O", 0.3787, 0.1854, 0.9634], ["O", 0.6809, 0.3574, 0.6104], ["Nb", 0.5517, 0.5145, 0.6884], ["O", 0.8315, 0.4852, 0.9196], ["O", 0.1503, 0.3558, 0.6086], ["O", 0.5289, 0.6437, 0.6646]]}, "definitions": "The barrier for holes is the channel's valence edge less the insulator's, and that for electrons is the insulator's conduction edge less the channel's. By our own rule, the glass's valence edge passes over one filled level for every 20 anions, which in oxides usually puts it 0.2 to 0.7 eV under the highest, and with nitrogen can put it further. Its conduction edge passes over up to as many empty levels that are spread over fewer than ten atoms.", "run_times": ["r²SCAN and HSE06 on the channel's crystal (4 atoms): 11 s on 16 vCPUs (Intel Xeon).", "melt, quench and vibrations of the glass with PET-MAD, 6 runs (98 atoms): 1,525 to 1,622 s each on 4 vCPUs (AMD EPYC).", "r²SCAN relaxation of the glass in the DFT code, 6 runs (98 atoms): 204 to 607 s each on 16 vCPUs (AMD EPYC, Intel Xeon).", "levels of the glass in the DFT code, once with HSE06 and twice with dielectric-dependent PBE0, 6 runs (98 atoms): 235 to 574 s each on 16 vCPUs (AMD EPYC, Intel Xeon).", "melt and quench of the insulator on the channel with PET-MAD, 10 runs (282 atoms): 754 to 1,486 s each on 16 vCPUs (AMD EPYC, Intel Xeon).", "r²SCAN relaxation of the stack in the DFT code, 10 runs (372 atoms): 344 to 910 s each on 16 vCPUs (AMD EPYC, Intel Xeon)."]}